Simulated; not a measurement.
{"fragment": "CN", "formula": "CN", "face": "TaSi₂(10-12)", "about": "Part of a network of reactions for the thermal atomic layer deposition of TaSi2 on itself. The slab was cut from the crystal at rev-vdW-DF2's lattice (a = 4.800, c = 6.586 Å), and is 7.6 Å thick, with its lowest 52% of atoms held and Si outermost. In rev-vdW-DF2 it had the lowest surface energy of 24 endings of 6 low-index faces that aren't polar, each in its smallest cell, at chemical potentials midway between those of the film's equilibria with its two neighbouring solids. In rev-vdW-DF2's tests of this slab with Cl, CO and an adatom, a finer k-mesh than the energies' moved an energy of adsorption by up to 0.009 eV (0.6%), a wider cell (where the site was the same) by 0.01 eV (0.7%), and more held layers by 0.06 eV (3.8%), where the percentages are of those energies' mean size.", "method": "Plane-wave PAW DFT. rev-vdW-DF2 made the structures and vibrations, from starts that learned potentials proposed, and r²SCAN+rVV10, optB88-vdW and RPBE are single points on those structures. optB88-vdW is close kin to rev-vdW-DF2, so their agreement shows little, and RPBE has no dispersion, so it binds large fragments too weakly. A star marks what is adsorbed. Each fragment is alone in its cell on a clean face, where a film that grows is crowded and rough. Energies are electronic, with no zero-point energy unless they say so. The slab is Ta27Si60, with its lowest 45 atoms held, in a cell of 1.53 nm² by 22.5 Å, with a dipole correction. Its k-mesh is 2×2 shifted for structures and 3×3 shifted for energies, which are extrapolated from a Gaussian smearing of 0.2 eV. Each energy had a search for lower electronic states. rev-vdW-DF2's also tested for a magnet, and the other methods have spin only where it found one. Free molecules and solids were relaxed in rev-vdW-DF2 too, in cells and meshes of their own, and each method has one cutoff for them and the slab. Atoms count as bonded within 1.22 times the sum of their covalent radii plus 0.1 Å, and hollows of different stacking aren't told apart. Wavenumbers are with the slab held still, so by the reduced mass the stretch of a bond to one of its atoms is too low, by up to about half where that atom is much the lighter.", "search": "The learned potential PET-MAD relaxed 40 starts, which were made by docking it at random sites. It then tried 16 changes to the lowest. Another learned potential relaxed 48 more starts. DFT relaxed 3 of the proposed structures.", "known_errors": ["Against 9 binding energies of H, O and small molecules on Ru, Rh and Ir, derived from measurements, the mean absolute error was 0.33 eV (29% of the mean size) in rev-vdW-DF2, 0.49 (43%) in r²SCAN+rVV10, 0.33 (29%) in optB88-vdW and 0.29 (25%) in RPBE. In rev-vdW-DF2, all of them were too strong. RPBE's error is mostly that of NH₃ and two alkanes, which it binds too weakly or not at all. In rev-vdW-DF2, 7 differences between them of over 0.2 eV (0.61 on average) were 25% off, and 100% had the right sign. So rev-vdW-DF2 missed our pass mark (0.2 eV and 25%, with differences under 50% off and 85% right in sign). Trends between faces are barely tested. No measured case had a halogen, a precursor or a large ligand, or was on Mo or a compound.", "A random 75 early fragments were searched again, about three times as hard and from another seed. In rev-vdW-DF2 that found a state over 0.1 eV lower (3% of a mean formation energy) in 6 of them, by at most 0.8 eV. The larger ones among them had had about 50 to 65 starts on PET-MAD, where later ones have 112."], "formation_energy_eV": {"reaction": "CH4(g) + NH3(g) → CN* + 3.5 H2(g)", "rev-vdW-DF2": 1.88, "r²SCAN+rVV10": 2.18, "optB88-vdW": 1.76, "RPBE": 2.59, "range": "0.83 eV, 39% of their mean size (0.42 eV without RPBE)", "signs": "agree"}, "in_rev-vdW-DF2": {"bonded": "C to 2 Ta; N to 1 Si and 1 Ta", "bonds_to_the_slab_Å": {"C1–Ta(s)": [2.05, 2.45], "N2–Si(s)": [1.86], "N2–Ta(s)": [2.43]}, "own_bonds_Å": {"C1–N2": 1.24}, "bader_charge_e": -1.36, "bader_charges_e": {"C1": 0.21, "N2": -1.56}, "work_function_eV": {"clean": 4.94, "with_it": 4.93}, "d_band_centre_of_the_bonded_atoms_when_clean_eV": 0.59, "largest_move_of_a_slab_atom_Å": 1.36, "wavenumbers_cm-1": "222 293 393 403 497 1583", "poses_and_their_eV_above_it_on_the_structures_mesh": [["C to 2 Ta; N to 1 Si and 1 Ta", 0.0], ["C to 1 Si and 1 Ta; N to 1 Si", 0.36]], "structure_Å": "C1 0.00 0.00 0.06; N2 -1.12 -0.05 0.60; Ta(s) -1.55 1.05 -1.53; Ta(s) 1.58 -0.04 -1.25; Si(s) -2.18 -1.44 -0.05"}, "notes_on_the_results": {"doubts": ["It moves an atom of the slab by 1.36 Å, so it doesn't simply lie on the face as that was cut."]}, "run_times": ["a search for a fragment's poses with the learned potential PET-MAD (89 atoms): 107 s on 16 vCPUs (Intel Xeon).", "relaxations with a learned potential, and not DFT (89 atoms): 6 s on one shared H100.", "rev-vdW-DF2 relaxation of a slab, 4 runs (87 to 89 atoms): 36 to 208 s each on 16 vCPUs (AMD EPYC, Intel Xeon).", "rev-vdW-DF2 single point on a slab, with a search for lower electronic states, 3 runs (87 to 89 atoms): 24 to 316 s each on 16 vCPUs (AMD EPYC).", "r²SCAN+rVV10 single point on a slab, with a search for lower electronic states, 2 runs (87 to 89 atoms): 109 to 783 s each on 16 vCPUs (AMD EPYC, Intel Xeon).", "optB88-vdW single point on a slab, with a search for lower electronic states, 2 runs (87 to 89 atoms): 45 to 71 s each on 16 vCPUs (AMD EPYC).", "RPBE single point on a slab, with a search for lower electronic states, 2 runs (87 to 89 atoms): 39 to 154 s each on 16 vCPUs (AMD EPYC, Intel Xeon).", "rev-vdW-DF2 force constants of an adsorbate by finite differences in the DFT code (89 atoms): 274 s on 16 vCPUs (AMD EPYC)."]}